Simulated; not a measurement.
{"formula": "ZrNBr", "space_group": "R-3m", "property": "point defect", "of": {"defect": "V on Zr's site"}, "method": {"name": "DD-RSH-CAM supercell at one k-point, with the atoms held where r²SCAN+rVV10 left them after a search in PBEsol, and corrected for its size", "program": "Our DFT code for the hybrid's energies, with VASP 6.6.1 for the search and the defect's orbitals, our DFT code for the band gap and the permittivities, and pydefect 0.10.1 for the correction", "known_error": "Only four levels of V to Ni in semiconductors were checked, which were 0.5 eV from measured ones on average and up to 1.2. Those checks against measurement, and any on this hybrid's levels in the notes, took its energies from VASP, and weren't repeated with our DFT code's, which are used here."}, "notes": ["Charges from +1 to −1 were calculated, in a supercell of 48 atoms whose images lie 9.6 Å apart. There, at one mean-value k-point, away from Γ, VASP relaxed 15 defect structures with PBEsol, and then, with r²SCAN+rVV10, the best at each charge that the defect held. A relaxation stops, often at its first step in the second functional, once it is predicted to gain under 4 meV more in the first or 8 meV in the second, and that gain is counted. One that runs out of steps may have up to 50 meV left. The size correction (after Kumagai and Oba) uses a static permittivity of 5.9 to 14.4 by axis.", "Where V has a partly filled d or f shell, its levels are less sure, since its structures and spins come from semilocal functionals, and a hybrid too can misplace such a shell.", "Only the nearest neighbours are listed, so longer bonds may be left out.", "The remaining notes are on the crystal's structure and ground state.", "The gap in r²SCAN+rVV10 is typically 20 to 30% too narrow, by our tests."], "caution": "Some of these results are doubtful; see the notes after them.", "structure": {"cell": {"a": 3.641, "c": 29.342}, "sites": [["Zr", "6c", 0, 0, 0.1224], ["N", "6c", 0, 0, 0.1961], ["Br", "6c", 0, 0, 0.3884]], "relaxed_in": "r²SCAN+rVV10", "starting_structure": "a calculated one from the Materials Project"}, "values": {"host_band_gap_eV": 2.9, "stable_charges": [1, 0, -1], "transition_levels": [{"charges": "+1/0", "above_valence_band_eV": 1.07, "below_conduction_band_eV": 1.83}, {"charges": "0/-1", "above_valence_band_eV": 1.2, "below_conduction_band_eV": 1.7}]}, "ground_state": {"method": "r²SCAN+rVV10", "program": "our DFT code", "energy_above_hull_meV_per_atom": 0, "magnetic_order": "none"}, "notes_on_the_results": {"notes": ["VASP then ran DD-RSH-CAM on four of the defect's structures and on the perfect cell, with the atoms held. Those are the states that were stable in r²SCAN or might become so, with any other spin that lay lowest in PBEsol but that neither of the two could hold, and the hybrid hasn't tested any other charge. The valence-band top is the perfect cell's highest level, moved by r²SCAN's step from its k-point to the true top, and the gap of 2.9 eV is DD-RSH-CAM's by our DFT code. DD-RSH-CAM's share of exact exchange falls from 100% at short range to 18% at long range, which is the inverse of the crystal's electronic permittivity, and is half way between at 0.4 Å. Where a band edge is made of d levels whose shell isn't full, DD-RSH-CAM's gap can be far too wide: by 1 to 3 eV in the monoxides from MnO to NiO (Liu et al., 2020, J. Phys.: Condens. Matter 32, 015502). In our tests it is 0.7 eV too wide in TiO₂, whose shell is empty, and in LiCoO₂, whose cobalt has no moment, it is 6.5 eV where HSE06 gives 4.2. Our DFT code then ran each of VASP's DD-RSH-CAM supercells again, with its own PAW files, starting from VASP's spins, and sought no other spin. The hybrid's energies and forces, the potentials for its size corrections and the perfect cell's levels are all our DFT code's. VASP's runs give only the shapes and heights of the defect's orbitals, which decide whether a state counts, and the atoms' shares of the spin.", "As the Fermi level rises through the gap, the defect's charge goes from +1 to 0, then −1. (+1/0) lies 1.07 eV above the valence-band top and 1.83 eV below the conduction-band bottom. (0/−1) lies 1.20 eV above the valence-band top and 1.70 eV below the conduction-band bottom.", "Counting from the valence-band top, the study from r²SCAN+rVV10's energies, in HSE06's gap of 2.4 eV, has (+1/0) at 1.57 eV; (0/−1) at 1.60 eV. That puts (+1/0) 0.80 eV and (0/−1) 0.76 eV below HSE06's conduction-band bottom. That study's figures are by VASP.", "At a charge of +1, it has 4 N at 1.82 to 1.87 Å, where Zr had 4 N at 2.15 Å and 3 Br at 2.89 Å (of which 3 Br are now 3.30 to 3.32 Å away), and lies 0.5 Å off the site. At a charge of 0, with one unpaired electron and 90% of the atoms' spin on one V, it has 4 N at 1.89 to 2.00 Å, where Zr had 4 N at 2.15 Å and 3 Br at 2.89 Å (of which 3 Br are now 3.16 to 3.18 Å away), and lies 0.4 Å off the site. At a charge of −1, with two unpaired electrons and 93% of the atoms' spin on one V, it has 4 N at 2.09 Å and 3 Br at 2.92 Å, where Zr had 4 N at 2.15 Å and 3 Br at 2.89 Å.", "At a charge of +1, DD-RSH-CAM leaves a force of 1.2 eV/Å, net of any in the perfect cell, on an atom, so that state might gain up to some tenths of an eV by relaxing.", "The charge 0 is stable by only 0.06 eV, which is within this method's error, so it may not be stable at all."]}, "run_times": {"this_property": ["Our DFT code, r²SCAN DFPT permittivity and Born charges with their ground state (6 atoms, 169 k-points, further k-points of its own for the field's response): 21 s on 4 vCPUs (AMD EPYC).", "Our DFT code, RPA@r²SCAN dielectric matrix at one q-point with its ground state (6 atoms, 16 k-points, 1,008 empty bands, 150 eV screening cutoff): 12 s on 16 vCPUs (AMD EPYC).", "Our DFT code, DD-RSH-CAM single point (6 atoms, 100 k-points): 24 s on 16 vCPUs (AMD EPYC).", "Our DFT code, DD-RSH-CAM's screened stand-in single point with band energies (6 atoms, 100 k-points, bands at 1 k-point): 21 s on 16 vCPUs (AMD EPYC).", "Our DFT code, r²SCAN single point, 2 runs (6 atoms): 6 s (100 k-points) and 9 s (432 k-points) on 4 vCPUs (AMD EPYC).", "Our DFT code, r²SCAN single point with band energies, 2 runs (6 atoms, 100 k-points): 7 s (bands at 33 k-points) and 8 s (bands at 81 k-points) on 4 vCPUs (AMD EPYC).", "Our DFT code, HSE06 single point with band energies (6 atoms, 100 k-points, bands at 1 k-point): 21 s on 16 vCPUs (AMD EPYC).", "Our DFT code, r²SCAN single point with band energies (6 atoms, 169 k-points, bands at 4 k-points): 6 s on 4 vCPUs (AMD EPYC).", "Our DFT code, r²SCAN DFPT Γ-point phonons, permittivity and Born charges with their ground state (6 atoms, 169 k-points, further k-points of its own for the field's response): 14 s on 16 vCPUs (AMD EPYC).", "pydefect, finite-size charge corrections, 21 runs: 2 to 4 s each on 4 vCPUs, summing to 48 s.", "Our DFT code, DD-RSH-CAM single point of a supercell, 5 runs (48 atoms, 1 k-point): from 4.2 min to 25 min (spin-polarised) on 4 vCPUs (Intel Xeon), summing to 53 min.", "Its runs, timed or not, include those on the perfect crystal, and the semilocal search for the defect's structures."]}}